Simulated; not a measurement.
{"material": "amorphous SiO₂/largely crystalline HfO₂ with an oxide layer of 75% P and 25% Y", "family": "dipole layers between amorphous silica and largely crystalline hafnia", "design": {"dopant": "P", "codopant": "Y", "share": 25}, "added_cations_1e14_per_cm2": {"P": 5.44, "Y": 1.81}, "method": "Learned potentials made this structure. NEP89 quenched the two films, and PET-MAD relaxed them, and then, with every mass set to 25 u, melted the middle of the stack at 5000 K, held it at 3200 K for 4.5 ps, cooled it to 1400 K in 9 ps and then to 100 K, and relaxed it. r²SCAN at 500 eV (PAW, Γ point, dipole correction) then relaxed it for up to 12 steps, towards 0.12 eV/Å. Atoms tagged 0 stayed where the potentials put them, and those tagged 2 moved as one body. The undoped stacks' and crystalline oxides' values were calculated beforehand in the DFT code, with the same PAW files. A threshold shift is the vacuum step of a blank, which is the same stack with a layer of HfO₂, less this stack's. Each film's order is measured by the strongest Bragg peak of its outermost 12 cations, which is 1 in a perfect crystal. With only that many atoms, even a glass has a sizeable peak by chance. They are mostly atoms that are held during the melt, so either film can be less ordered nearer the layer. A cell counts only if a chain of bonds to oxygen joins the silica to the hafnia. By our own rule, a bond is within 1.25 times the sum of two covalent radii, or 3.1 Å for Ag, Cd, Hg, Tl, Pb, Bi and Po. This test wasn't applied to the blank's cells, or to those of the check against measurements. In trials with P alone, no chain of bonds joined the silica to the hafnia in 3 of 16 cells. The shift of such a cell is that of two separate faces with the oxide between them, and not of a bonded gate stack.", "check_against_measurements": "This method missed its check: for six elements, differences between mean shifts were 0.32 V off, where 0.25 was allowed and predicting no change gives 0.44. That supports a large change's direction, and not its size. The other quantities are unchecked. No measured shift was compared for P. Measured with Y alone, in other stacks: −0.14 V for 0.1 nm of its oxide, and −0.22 V for 0.7 nm (Zheng et al., IEEE Transactions on Electron Devices, 2022).", "limits": "There is no silicon channel, gate metal or fixed charge, and the layer was put at the interface by hand. The potentials have no explicit long-range electrostatics. PET-MAD's energies favour large dipoles more than r²SCAN's do, so it probably exaggerates differences between layers. The slab's free faces can set its gap. The melt's height is fixed by an assumed volume for each oxide, which the added thickness mostly repeats.", "zero_of_the_shifts": "The blank only adds HfO₂ to HfO₂, which should shift nothing, yet its vacuum step lies 0.26 ± 0.05 V from that of the stack with no layer, for an unknown cause. So the zero of these shifts is unsure by about that much, and those from the blank were mostly more negative than the measured ones.", "threshold_shift_of_all_cells_V": {"mean": -0.42, "standard_error": 0.111, "cells": 114, "mean_from_the_stack_with_no_layer": -0.139}, "r2SCAN": {"vacuum_step_hafnia_less_silica_eV": -3.645, "slab_gap_eV": 2.779, "highest_filled_state_shares": {"O": 0.96, "Si": 0.03, "Hf": 0.0, "P": 0.0, "Y": 0.01}, "lowest_empty_state_shares": {"O": 0.4, "Si": 0.0, "Hf": 0.59, "P": 0.0, "Y": 0.0}, "threshold_shift_V": 2.052, "largest_force_left_eV_per_angstrom": 0.068, "dopants": {"P": {"effective_coordination_number": 3.89, "oxygen_bond_angstrom": 1.54, "share_of_its_oxygens_on_Si": 0.0, "share_of_its_oxygens_on_Hf": 0.65}, "Y": {"effective_coordination_number": 4.58, "oxygen_bond_angstrom": 2.22, "share_of_its_oxygens_on_Si": 0.33, "share_of_its_oxygens_on_Hf": 0.0}}, "strongest_Bragg_peak_of_the_outermost": {"Hf": 1.0, "Si": 0.5}, "fewest_bonds_to_cut_to_part_the_films": 3, "Si_O_Si_bridges": 47, "oxygens_on_one_Si": 2, "O_O_bonds": 0}, "structure_from_the_learned_potentials": {"cell_angstrom": [10.5, 10.5, 30.0], "elements": "O O O Si O O Si O O Si Si Si O O Si Si O Si O Si O Si Si Si O O Si O Si O O O Si Si O O Si O O Si O O Si O O O O O O O O O O Si O Si Si O O Si O O O O O O O O Si O O O O O O O Hf Hf Hf Hf Hf Hf O Hf O Hf O O O O Hf O Hf O O O Hf O O Hf O O O O O O Hf Hf O O O O Hf Hf O O O O O O O O O O Hf O O O O O Hf Hf Hf Hf O Hf O Hf O O O O O Hf P O P O O P O O P O O O O Y O P O O O P Y O O O O O", "tags": "10010000100000111011110111110010001010000100001011110011000110000111010121122221211111121222112222112211111121212121211121222121221122221212122111111111111111111111111111", "positions_angstrom": [[1.389, 9.863, 12.79], [1.394, 6.51, 7.425], [8.62, 4.161, 5.168], [0.78, 6.4, 10.989], [8.257, 10.079, 8.708], [5.277, 7.773, 5.64], [3.845, 8.242, 6.208], [9.301, 0.424, 6.606], [4.984, 8.245, 10.188], [4.896, 7.31, 8.918], [1.675, 0.043, 8.793], [8.517, 4.153, 8.296], [9.757, 8.275, 7.339], [2.667, 0.768, 7.756], [7.836, 10.334, 10.249], [7.086, 2.51, 11.075], [5.737, 2.259, 11.963], [6.628, 7.547, 6.494], [4.518, 5.879, 9.623], [2.625, 10.449, 11.899], [4.089, 1.987, 9.894], [8.163, 8.152, 12.204], [4.367, 3.67, 6.211], [5.423, 9.14, 11.434], [7.679, 1.599, 18.028], [10.266, 5.149, 11.337], [8.652, 5.14, 11.177], [0.717, 7.453, 12.184], [2.022, 5.938, 6.043], [6.277, 7.185, 8.06], [8.551, 9.045, 10.915], [3.202, 4.806, 6.076], [3.911, 0.792, 6.746], [8.727, 9.536, 7.257], [6.515, 2.735, 9.539], [3.847, 7.892, 7.812], [0.448, 8.569, 13.32], [3.892, 2.138, 5.788], [4.679, 3.568, 7.8], [0.535, 7.675, 8.146], [0.061, 2.708, 6.337], [7.862, 3.811, 11.724], [7.195, 4.681, 5.838], [7.486, 8.92, 6.426], [1.434, 8.998, 8.39], [0.747, 5.16, 5.326], [9.263, 8.626, 13.295], [3.81, 9.864, 5.965], [0.195, 7.062, 9.613], [6.25, 10.292, 10.626], [6.54, 8.468, 12.488], [3.107, 1.48, 12.254], [7.202, 4.192, 7.376], [10.064, 4.243, 5.987], [8.107, 6.517, 11.915], [3.87, 5.556, 11.122], [5.148, 2.332, 8.728], [7.341, 6.294, 5.777], [0.371, 0.977, 8.592], [4.168, 2.422, 11.462], [2.157, 10.47, 10.335], [2.702, 7.331, 5.453], [9.688, 4.899, 7.439], [8.979, 2.593, 8.412], [5.714, 4.137, 5.36], [2.308, 5.956, 10.878], [3.796, 3.974, 11.494], [8.305, 5.062, 9.599], [9.943, 1.676, 7.461], [4.7, 6.221, 12.323], [5.21, 1.019, 7.742], [4.038, 9.603, 12.127], [9.942, 0.924, 24.832], [0.3, 10.405, 17.167], [9.806, 7.263, 20.163], [1.193, 3.318, 22.816], [2.945, 4.735, 23.297], [1.193, 2.072, 24.404], [8.199, 7.317, 24.407], [10.094, 5.448, 19.279], [6.445, 4.736, 23.297], [8.043, 3.295, 20.778], [2.189, 1.562, 17.596], [8.279, 8.532, 20.729], [7.998, 3.892, 16.857], [2.942, 0.354, 19.405], [6.618, 7.219, 20.523], [8.204, 8.566, 22.825], [8.151, 4.774, 19.365], [1.194, 5.845, 23.017], [9.946, 9.981, 23.31], [1.196, 8.567, 22.824], [0.986, 2.786, 20.609], [2.984, 4.696, 20.988], [9.949, 8.613, 24.786], [2.944, 8.615, 24.78], [8.194, 2.07, 24.402], [2.942, 3.367, 24.772], [1.832, 9.057, 18.929], [6.271, 5.611, 19.203], [9.943, 3.366, 24.777], [4.694, 0.597, 23.013], [10.024, 9.588, 21.202], [8.123, 1.741, 15.483], [6.451, 9.694, 21.1], [2.906, 7.227, 21.361], [4.836, 8.258, 20.795], [1.27, 3.396, 16.628], [4.696, 5.849, 23.009], [4.257, 6.467, 19.614], [6.442, 3.366, 24.768], [2.925, 2.114, 20.674], [2.942, 9.983, 23.306], [6.286, 0.202, 19.082], [2.949, 6.172, 24.825], [6.318, 4.487, 21.181], [8.196, 0.593, 23.018], [10.035, 4.436, 21.134], [4.688, 1.427, 19.015], [0.973, 0.923, 19.758], [2.944, 0.927, 24.828], [2.506, 5.208, 17.034], [1.192, 0.595, 23.019], [4.692, 3.323, 22.814], [6.444, 9.984, 23.306], [6.615, 1.904, 20.56], [6.446, 6.173, 24.825], [9.824, 2.32, 17.399], [8.2, 3.317, 22.816], [8.197, 5.846, 23.013], [9.743, 0.684, 18.742], [4.82, 2.94, 20.472], [4.693, 2.072, 24.398], [4.697, 7.319, 24.404], [9.945, 6.171, 24.83], [9.946, 4.732, 23.302], [9.496, 2.035, 20.309], [1.196, 7.318, 24.408], [5.1, 4.086, 18.931], [6.447, 8.615, 24.777], [8.3, 9.843, 19.218], [4.695, 8.571, 22.821], [6.442, 0.926, 24.826], [1.172, 8.44, 20.646], [5.724, 8.125, 16.909], [6.062, 7.924, 15.443], [1.533, 0.606, 16.493], [4.842, 4.857, 15.726], [9.467, 5.895, 17.371], [8.932, 5.043, 16.165], [0.863, 3.851, 18.879], [8.18, 1.294, 10.912], [3.331, 5.093, 15.682], [1.627, 6.347, 19.563], [2.586, 3.849, 15.117], [2.849, 9.774, 21.208], [4.23, 8.001, 17.135], [5.768, 6.214, 14.183], [4.598, 9.496, 19.343], [2.937, 6.074, 20.317], [6.294, 9.471, 17.43], [10.213, 4.335, 15.682], [8.067, 5.711, 15.16], [8.354, 2.323, 16.792], [2.18, 7.921, 16.408], [1.1, 1.66, 15.477], [6.41, 6.962, 17.743], [3.16, 6.428, 14.944], [2.546, 10.074, 16.093], [0.858, 8.192, 14.802]]}, "structure_after_r2SCAN": {"cell_angstrom": [10.5, 10.5, 30.0], "elements": "O O O Si O O Si O O Si Si Si O O Si Si O Si O Si O Si Si Si O O Si O Si O O O Si Si O O Si O O Si O O Si O O O O O O O O O O Si O Si Si O O Si O O O O O O O O Si O O O O O O O Hf Hf Hf Hf Hf Hf O Hf O Hf O O O O Hf O Hf O O O Hf O O Hf O O O O O O Hf Hf O O O O Hf Hf O O O O O O O O O O Hf O O O O O Hf Hf Hf Hf O Hf O Hf O O O O O Hf P O P O O P O O P O O O O Y O P O O O P Y O O O O O", "tags": "10010000100000111011110111110010001010000100001011110011000110000111010121122221211111121222112222112211111121212121211121222121221122221212122111111111111111111111111111", "positions_angstrom": [[1.327, 9.926, 12.736], [1.394, 6.51, 7.425], [8.62, 4.161, 5.168], [0.718, 6.4, 10.98], [8.257, 10.079, 8.708], [5.277, 7.773, 5.64], [3.845, 8.242, 6.208], [9.301, 0.424, 6.606], [4.91, 8.299, 10.148], [4.896, 7.31, 8.918], [1.675, 0.043, 8.793], [8.517, 4.153, 8.296], [9.757, 8.275, 7.339], [2.667, 0.768, 7.756], [7.791, 10.341, 10.214], [7.071, 2.485, 11.085], [5.72, 2.227, 11.971], [6.628, 7.547, 6.494], [4.503, 5.896, 9.633], [2.592, 10.515, 11.881], [4.072, 2.035, 9.898], [8.07, 8.125, 12.116], [4.367, 3.67, 6.211], [5.352, 9.217, 11.357], [7.218, 2.703, 17.652], [10.2, 5.177, 11.38], [8.595, 5.126, 11.171], [0.718, 7.47, 12.185], [2.022, 5.938, 6.043], [6.277, 7.185, 8.06], [8.412, 8.976, 10.81], [3.202, 4.806, 6.076], [3.911, 0.792, 6.746], [8.727, 9.536, 7.257], [6.517, 2.707, 9.546], [3.847, 7.892, 7.812], [0.337, 8.658, 13.206], [3.892, 2.138, 5.788], [4.679, 3.568, 7.8], [0.535, 7.675, 8.146], [0.061, 2.708, 6.337], [7.85, 3.783, 11.716], [7.195, 4.681, 5.838], [7.486, 8.92, 6.426], [1.434, 8.998, 8.39], [0.747, 5.16, 5.326], [9.173, 8.704, 13.145], [3.81, 9.864, 5.965], [0.151, 7.078, 9.614], [6.192, 10.344, 10.559], [6.445, 8.489, 12.421], [3.077, 1.538, 12.253], [7.202, 4.192, 7.376], [10.064, 4.243, 5.987], [8.021, 6.514, 11.854], [3.782, 5.59, 11.089], [5.148, 2.332, 8.728], [7.341, 6.294, 5.777], [0.371, 0.977, 8.592], [4.169, 2.465, 11.462], [2.164, 10.497, 10.326], [2.702, 7.331, 5.453], [9.688, 4.899, 7.439], [8.979, 2.593, 8.412], [5.714, 4.137, 5.36], [2.212, 5.878, 10.811], [3.86, 4.031, 11.534], [8.282, 5.058, 9.593], [9.943, 1.676, 7.461], [4.45, 6.429, 12.279], [5.21, 1.019, 7.742], [3.999, 9.656, 12.126], [9.458, 2.007, 24.41], [-0.243, 11.388, 16.793], [9.355, 8.34, 19.758], [0.709, 4.4, 22.394], [2.462, 5.817, 22.876], [0.709, 3.155, 23.982], [7.715, 8.399, 23.985], [9.642, 6.511, 18.871], [5.961, 5.818, 22.875], [7.566, 4.363, 20.354], [1.749, 2.425, 17.132], [7.8, 9.599, 20.31], [7.598, 4.946, 16.469], [2.481, 1.464, 18.96], [6.127, 8.316, 20.134], [7.72, 9.649, 22.403], [7.694, 5.852, 18.964], [0.711, 6.928, 22.595], [9.462, 11.064, 22.888], [0.712, 9.649, 22.402], [0.487, 3.839, 20.198], [2.526, 5.792, 20.562], [9.465, 9.696, 24.365], [2.46, 9.698, 24.358], [7.71, 3.152, 23.98], [2.458, 4.45, 24.35], [1.415, 10.095, 18.527], [5.835, 6.712, 18.806], [9.459, 4.448, 24.356], [4.21, 1.679, 22.591], [9.546, 10.671, 20.792], [7.626, 2.785, 15.09], [5.964, 10.777, 20.705], [2.399, 8.293, 20.935], [4.337, 9.38, 20.369], [0.833, 4.318, 16.168], [4.212, 6.932, 22.587], [3.793, 7.574, 19.198], [5.958, 4.449, 24.346], [2.442, 3.197, 20.242], [2.458, 11.066, 22.884], [5.826, 1.317, 18.658], [2.465, 7.255, 24.404], [5.852, 5.577, 20.777], [7.712, 1.676, 22.596], [9.557, 5.508, 20.731], [4.214, 2.551, 18.587], [0.5, 1.982, 19.339], [2.46, 2.009, 24.406], [2.19, 5.934, 16.767], [0.708, 1.677, 22.597], [4.208, 4.405, 22.392], [5.96, 11.066, 22.884], [6.125, 2.997, 20.152], [5.962, 7.255, 24.403], [9.375, 3.329, 16.979], [7.716, 4.4, 22.394], [7.713, 6.928, 22.592], [9.263, 1.74, 18.338], [4.334, 4.043, 20.038], [4.209, 3.155, 23.976], [4.213, 8.402, 23.982], [9.461, 7.254, 24.408], [9.462, 5.815, 22.88], [9.012, 3.082, 19.937], [0.712, 8.4, 23.986], [4.639, 5.208, 18.535], [5.963, 9.697, 24.356], [7.811, 10.93, 18.847], [4.211, 9.654, 22.4], [5.958, 2.009, 24.404], [0.693, 9.528, 20.228], [5.398, 9.224, 16.516], [5.709, 8.976, 15.074], [1.006, 1.48, 16.054], [4.525, 5.465, 15.535], [9.083, 6.917, 16.974], [8.554, 6.068, 15.772], [0.359, 4.874, 18.484], [8.163, 1.257, 10.944], [3.064, 5.857, 15.442], [1.19, 7.403, 19.072], [2.195, 4.772, 14.727], [2.387, 10.845, 20.793], [3.923, 9.103, 16.83], [5.388, 7.022, 14.047], [4.143, 10.626, 18.925], [2.474, 7.159, 19.877], [5.928, 10.587, 17.033], [9.808, 5.337, 15.274], [7.666, 6.739, 14.798], [7.894, 3.373, 16.384], [1.898, 8.737, 16.275], [0.615, 2.561, 15.054], [6.09, 8.071, 17.38], [3.084, 7.27, 14.838], [1.917, 10.877, 15.636], [0.572, 8.403, 14.759]]}, "notes_on_the_results": {"note": "This is one small cell. Its step scatters from cell to cell by 0.6 to 1.2 V, depending on the layer, so only the mean of many is a prediction. A state's shares are as the DFT code divides it among the atoms, and another division would give other shares. In 26 of the 114 cells in the mean, cutting 3 bonds or fewer would part the two films. The other 88 have a mean shift of −0.44 ± 0.13 V."}, "run_times": ["melt and quench of 2 cells with the learned potential PET-MAD, 64 runs (170 atoms): 2,610 to 5,539 s each on 4 vCPUs (AMD EPYC, Intel Xeon).", "r²SCAN relaxation, 128 runs (170 atoms): 126 to 662 s each on 16 vCPUs (AMD EPYC, Intel Xeon).", "HSE06 single point, 3 runs (170 atoms): 481 to 887 s each on 16 vCPUs (AMD EPYC, Intel Xeon)."]}